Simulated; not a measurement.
{"material": "amorphous Zn₅₁Sn₂₈Ga₂₁ oxide", "nominal_atomic_percent": {"Ga": 8.81, "O": 58.07, "Sn": 11.74, "Zn": 21.38}, "how_its_cells_were_made": "The learned potential PET-MAD-S 1.6 cooled 6 melts of about 99 atoms (starting temperature 3200 to 3900 K) at 71 to 85 K/ps, with its pressure corrected to DFT's, to 45% of their starting temperature, and then to 300 K in a few ps. VASP, in r²SCAN+rVV10 without spin, then relaxed each glass's atoms and volume at 0 K. Springs kept the hot anions from pairing. So fast a quench leaves more disorder than a real glass has, and the composition may really crystallise or unmix.", "cell": "Number 3 of 6. One cell's values scatter about the glass's.", "atoms_in_the_cell": {"Ga": 8, "O": 58, "Sn": 12, "Zn": 22}, "structure": {"method": "A learned potential's quench, last relaxed in r²SCAN+rVV10 by our DFT code.", "cubic_cell_side_angstrom": 10.611, "positions_angstrom": {"Ga": [[9.95, 0.79, 0.27], [5.18, 2.38, 2.41], [9.23, 3.65, 1.78], [2.34, 9.66, 0.63], [9.95, 5.74, 4.21], [7.52, 1.95, 5.71], [5.0, 10.23, 4.47], [1.82, 2.09, 2.17]], "O": [[9.27, 4.16, 3.55], [9.0, 10.45, 1.65], [8.44, 8.89, 6.07], [1.26, 2.78, 3.87], [5.28, 6.3, 1.35], [3.22, 0.19, 4.79], [10.6, 9.53, 3.84], [9.24, 5.36, 8.36], [8.79, 7.76, 0.99], [0.94, 6.06, 3.46], [5.17, 3.05, 0.67], [3.32, 8.25, 10.12], [8.66, 1.33, 4.37], [2.05, 4.64, 6.26], [5.99, 8.86, 0.16], [3.79, 2.55, 8.42], [3.41, 10.28, 7.68], [2.75, 7.36, 7.37], [2.1, 0.3, 2.13], [10.34, 4.73, 0.62], [7.09, 3.19, 8.82], [8.73, 7.89, 9.07], [8.67, 0.09, 9.7], [3.9, 5.5, 9.45], [8.0, 2.37, 1.24], [0.5, 6.98, 10.27], [5.95, 0.81, 5.64], [0.68, 0.23, 6.4], [0.31, 8.41, 7.73], [5.77, 0.66, 2.81], [8.82, 7.11, 3.79], [4.26, 8.89, 3.19], [6.09, 3.68, 3.34], [5.12, 5.36, 6.95], [9.9, 3.06, 6.46], [5.93, 0.31, 8.4], [3.84, 0.14, 0.09], [10.41, 6.18, 5.97], [2.76, 5.52, 1.76], [7.24, 9.08, 3.32], [10.36, 2.03, 9.34], [6.9, 5.82, 9.5], [3.68, 5.65, 4.36], [2.11, 8.33, 5.12], [1.89, 8.36, 1.92], [5.5, 8.03, 8.39], [0.77, 10.2, 10.41], [3.49, 2.71, 2.97], [2.44, 2.91, 0.51], [6.2, 6.18, 4.12], [7.58, 6.49, 6.53], [4.17, 3.05, 5.9], [7.97, 5.01, 1.09], [1.53, 4.59, 8.76], [6.99, 3.7, 5.99], [5.6, 8.75, 5.69], [0.06, 2.25, 1.35], [8.31, 0.89, 7.01]], "Sn": [[5.3, 6.91, 10.07], [4.6, 9.65, 9.21], [9.05, 6.18, 10.31], [5.29, 4.53, 5.0], [0.8, 3.43, 10.18], [7.17, 7.72, 4.86], [9.3, 7.33, 7.21], [9.19, 8.76, 2.66], [1.9, 9.28, 6.87], [3.41, 4.33, 7.67], [2.09, 9.51, 3.55], [7.23, 4.84, 7.71]], "Zn": [[1.17, 6.57, 1.5], [3.87, 4.54, 0.64], [10.12, 2.72, 4.61], [6.95, 3.59, 0.07], [4.62, 1.36, 7.1], [2.87, 2.12, 4.82], [6.9, 9.99, 6.91], [10.26, 1.48, 7.5], [7.86, 9.16, 10.41], [10.5, 8.77, 9.6], [7.61, 1.37, 8.83], [3.92, 1.95, 10.19], [6.71, 5.42, 2.43], [2.01, 6.42, 5.47], [7.79, 1.02, 2.64], [5.68, 9.41, 1.95], [0.26, 4.54, 7.15], [9.66, 10.38, 5.38], [4.61, 7.38, 6.8], [3.98, 6.87, 2.78], [2.16, 6.77, 9.19], [2.28, 4.55, 3.43]]}}, "density": {"method": "The volume that VASP's r²SCAN+rVV10 gave after the learned potential's quench.", "known_error": "It was 4% from the measured density (root mean square) in 45 oxide glasses and dense films.", "g_per_cm3": 6.04}, "thermal_conductivity": {"method": "Calculated by the harmonic theory of Allen and Feldman, in r²SCAN+rVV10 without spin, by our plane-wave PAW DFT code. That relaxed the cell's atoms again at its volume, to 0.003 eV/Å, and found its force constants by perturbation theory, at 500 eV and Γ. They were interpolated to 4×4×4 wavevectors, with the long-ranged forces of the Born charges. A mode's diffusivity sums its couplings to the others by the heat flux, and we gave that sum's delta function a Gaussian's standard deviation of 1 meV, which is four spacings of the lower half of the modes. The modes have Bose–Einstein statistics, and the structure is frozen at every temperature. Anharmonicity, the long free paths of sound waves, any electrons' heat and a film's interfaces are left out.", "known_error": "It usually reads low, and it failed its check on films. For about 55 bulk oxide glasses at room temperature, it gave a median 0.8 of the measured value, and 0.65 to 1.1 for eight in ten. About a quarter of those were measured as diffusivities, which we multiplied by our own heat capacities. For 19 oxide and nitride films the median was 0.8 too, but that range was 0.5 to 1.6, and it predicted the changes between one laboratory's films no better than assuming none. In–Zn and In–Ga–Zn oxides read 0.45 to 0.75, and no oxide of Hf or Zr could be checked. Other temperatures are nearly unchecked, and the cold values can be much lower still, as Si₃N₄'s was at 100 K.", "at_300_k_w_per_m_k": 0.858, "along_x_y_and_z_at_300_k_w_per_m_k": [0.82, 0.877, 0.877], "by_temperature_w_per_m_k": {"100 K": 0.493, "150 K": 0.644, "200 K": 0.744, "250 K": 0.812, "300 K": 0.858, "400 K": 0.915, "500 K": 0.945, "600 K": 0.963}}, "dielectric_response": {"method": "Perturbation theory in r²SCAN+rVV10 by our DFT code, on a shifted 2×2×2 mesh, with the ions' part from the harmonic modes at Γ. One soft mode can dominate that part in a cell.", "known_error": "These weren't themselves checked against measurements. In 356 oxide cells both constants were a median 2% above those of a method in VASP, whose static constant erred by about 25% against measured oxides. That one was 1.6 to 1.8 times too high for five of nine films with much La or Zr, and only 0.4 to 0.6 of the four highest measured constants, those of Nb₂O₅, SrTa₂O₆, LaLuO₃ and a bismuth borate.", "electronic_dielectric_constant": 4.19, "static_dielectric_constant": 15.9, "mean_born_charges_e": {"Ga": 3.02, "O": -2.07, "Sn": 3.99, "Zn": 2.18}}, "run_times": ["r²SCAN+rVV10 relaxation, perturbation theory with a field and Allen–Feldman sums in our DFT code (100 atoms): 483 s on 16 vCPUs (AMD EPYC)."]}